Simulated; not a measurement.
{"film": "amorphous In–Ga–Zn oxide (In:Ga:Zn = 2:3:1)", "defect": "one H in an oxygen vacancy", "method": "Plane-wave PAW DFT in VASP 6.6.1, with the potentials In_d, Ga_d_GW, Zn, O and H, at 450 eV, in a periodic amorphous cell of about 72 metal atoms, made self-consistent at the one k-point (¼, ¼, ¼). Each run begins with a rough one in PBEsol, which in a charged cell gives a BRMIX warning, as it starts from neutral atoms. Every run is a single point at a structure that r²SCAN relaxed in our DFT code, in a cell that a learned potential had quenched. A defect's structure is a minimum from a search about one site. It needn't be the lowest there, nor its charge the stable one. The cell has one defect for about 100 O, and a uniform background cancels any charge. Its O are matched to the perfect film's by the least movement, which also names any vacant site, and a distance from the defect is from the nearest of that site and its H. r²SCAN and LAK are meta-GGAs, and HSE06 is a screened hybrid. A quadrupole coupling, as NMR sees it, is C_Q = eQV_zz/h, where V_zz is the largest principal value in size of the electric field gradient at the nucleus, with the atoms at rest and no spin. η is that tensor's asymmetry, from 0 to 1, and near 1 the sign of C_Q means little. Q is 2.85783 for ²H, −25.58 for ¹⁷O, 772 for ¹¹⁵In, 107 for ⁷¹Ga and 122 for ⁶⁷Zn, in mb (Pyykkö, Mol. Phys. 116, 1328, 2018), the last good to 8%. The cores are frozen, so their polarisation is left out. The atoms described are any H, any hydroxyl's O, the nearest metal to any H on metal and, where electrons are trapped, the nearby metal or pair of metals whose spheres gain most s electrons in r²SCAN. Beside an H, those must also match the metals that hold the electrons in our DFT code. If that leaves no O or no metal, the most changed one is added, which is that within 4 Å whose 1s level the defect moves most, up or down. In, Ga and Zn count as bonded to O within 2.65, 2.35 and 2.5 Å, and to H within 2.45, 2.2 and 2.25, and H to O within 1.3.", "film's_making": "The film is modelled by 8 cubic, periodic and stoichiometric cells of 174 atoms, with no surface and no hydrogen of their own. A learned potential cooled each from a melt, at 10 K/ps from 1,900 to 700 K, at no pressure. r²SCAN relaxed the cells to zero pressure, though a cube keeps a shear stress of about 1 GPa, and aged them: it put a vacancy (neutral, and +2) or a proton at each O, or a hydride beside each metal atom, relaxed, undid that and relaxed again, and kept any form that was over 0.04 eV lower with no O–O or metal–metal bond. A wider search can still find lower ones. A sputtered or ALD film isn't made so, and its structure may differ.", "known_errors": "Against PySCF's r²SCAN with all electrons in 11 small molecules, the gradients at In, Ga and Zn were on average 10 to 12% too small with the usual potentials, and 2 to 4% with semicore ones, which free the next s and p shells. With either they were about 4% too small at O, and 3% too large at H. In four cells of amorphous InGaZnO₄, semicore potentials raised In's by 10%, Ga's by 9% and Zn's by 4%. No value here is corrected for that. In five defects' cells with the usual potentials, a cutoff of 600 eV or four k-points moved an element's in r²SCAN by under 1% on average. No larger cell was tried, and no second code has repeated a film.", "lab_check": "Against seven measured couplings of Zn, Ga and O in crystalline oxides and hydroxides, r²SCAN's median miss was 20%, which misses our bar of 15%, LAK's 20% and HSE06's 18%. r²SCAN's were 20 to 26% too small at three Ga, 43% at the one Zn, and up to 17% too large at three O. With semicore potentials, which we tried afterwards, its median miss was 18%. We found none at In or H, or in a film.", "series": "Quadrupole couplings: single H atoms in oxygen vacancies in amorphous In–Ga–Zn oxide (In:Ga:Zn = 2:3:1)", "cell": {"name": "cell 7, site 98", "atoms_with_no_defect": "In24 Ga36 Zn12 O102", "side_Å": 12.98, "film's_density_g/cm³": 5.81}, "charge": "−1", "hydrogen_is": "H on metal", "metals_about_the_vacant_site_in_the_perfect_film": "InGa2Zn", "atoms_within_4_Å_of_the_defect_or_described_below,_by_their_numbers_in_this_cell,_xyz_in_Å": "the vacant site: -0.89 -1.31 -0.88; H 173: 0.00 0.00 0.00; Ga 48: 1.46 0.72 0.13; Ga 28: -1.45 -2.20 -2.13; Ga 50: 0.00 -2.69 -0.19; O 110: -2.17 -0.55 -2.65; O 157: 0.70 1.88 -1.46; Zn 62: -3.03 -1.89 0.24; O 91: 2.05 -0.28 1.65; In 22: -1.02 1.13 -2.32; In 11: 0.28 -0.60 2.73; O 87: -0.03 -2.34 1.62; O 108: -3.10 -3.03 -1.55; O 104: -0.15 -2.38 -3.45; In 21: -2.21 1.57 1.22; O 106: -0.74 1.21 2.66; O 113: 1.74 -2.86 -0.85; O 85: 2.91 0.27 -0.95; O 76: 1.77 2.27 1.10; O 77: -2.30 2.01 -0.85; O 111: -2.86 -0.42 1.51; Zn 64: 1.75 -2.70 -2.73; O 90: -0.16 -4.63 0.51; O 96: -4.55 -0.88 -0.67; O 154: -2.75 -3.45 1.53; Ga 59: 0.56 3.61 1.16; In 16: 2.45 1.10 -2.84; O 139: -1.27 3.60 1.14", "about_this_form": ["A wider search in r²SCAN has since found a lower form at this site and charge.", "Its H is bonded as at charge +1, and metals nearby trap the two further electrons. Except in Ga-rich films with no In, such forms nearly always lie over their site's form at +1 in HSE06, even with the Fermi level at the conduction edge."], "nuclei": [{"nucleus": "²H of atom 173", "is": "an H on metal", "neighbours_(and_how_many_O_each_metal_has)": "Ga at 1.63 Å (4 O); nearest O at 2.48 and 2.64 Å", "C_Q_MHz": {"r²SCAN": 0.055, "LAK": 0.057, "HSE06": 0.056}, "η": {"r²SCAN": 0.1, "LAK": 0.11, "HSE06": 0.09}}, {"nucleus": "¹⁷O of atom 91", "is": "the most changed O within 4 Å", "neighbours_(and_how_many_O_each_metal_has)": "Ga at 1.91 Å (4 O), In at 2.10 Å (5 O), In at 2.17 Å (6 O), Zn at 2.19 Å (5 O)", "from_the_defect_Å": 2.64, "in_the_perfect_film": "Ga at 1.83 Å (4 O), Ga at 1.90 Å (4 O), In at 2.18 Å (6 O)", "moved_from_there_Å": 0.89, "in_the_perfect_film_in_r²SCAN": {"C_Q_MHz": 3.05, "η": 0.12}, "C_Q_MHz": {"r²SCAN": 3.06, "LAK": 2.86, "HSE06": 3.26}, "η": {"r²SCAN": 0.42, "LAK": 0.43, "HSE06": 0.41}}, {"nucleus": "⁷¹Ga of atom 48", "is": "the nearest metal to an H on metal", "neighbours": "O at 1.86, 1.86, 1.91 and 2.11 Å; H at 1.63 Å; nearest metal Zn at 2.97 Å", "from_the_defect_Å": 1.63, "in_the_perfect_film": "O at 1.80, 1.83, 1.83 and 1.86 Å; nearest metal Zn at 2.99 Å", "moved_from_there_Å": 0.5, "in_the_perfect_film_in_r²SCAN": {"C_Q_MHz": 18.8, "η": 0.79}, "C_Q_MHz": {"r²SCAN": -11.9, "LAK": -11.8, "HSE06": -12.1}, "η": {"r²SCAN": 0.49, "LAK": 0.51, "HSE06": 0.51}}, {"nucleus": "⁷¹Ga of atom 50", "is": "a metal with a share of the trapped electrons", "neighbours": "O at 1.85, 1.87 and 2.06 Å; nearest metal Ga at 2.47 Å", "from_the_defect_Å": 1.79, "in_the_perfect_film": "O at 1.81, 1.83, 1.88 and 1.90 Å; nearest metal Ga at 2.98 Å", "moved_from_there_Å": 1.04, "s_electrons_gained_in_r²SCAN": 0.11, "in_the_perfect_film_in_r²SCAN": {"C_Q_MHz": -20.6, "η": 0.73}, "C_Q_MHz": {"r²SCAN": 35.0, "LAK": 36.0, "HSE06": 36.3}, "η": {"r²SCAN": 0.55, "LAK": 0.58, "HSE06": 0.55}}, {"nucleus": "⁷¹Ga of atom 28", "is": "a metal with a share of the trapped electrons", "neighbours": "O at 1.86, 1.87 and 1.93 Å; nearest metal Ga at 2.47 Å", "from_the_defect_Å": 1.64, "in_the_perfect_film": "O at 1.81, 1.83, 1.84 and 1.95 Å; nearest metal Zn at 2.97 Å", "moved_from_there_Å": 0.35, "s_electrons_gained_in_r²SCAN": 0.06, "in_the_perfect_film_in_r²SCAN": {"C_Q_MHz": -26.3, "η": 0.57}, "C_Q_MHz": {"r²SCAN": 28.1, "LAK": 28.1, "HSE06": 28.8}, "η": {"r²SCAN": 0.18, "LAK": 0.15, "HSE06": 0.18}}], "other_atoms_within_4_Å": {"columns": "the atom (and its neighbours), its distance from the defect in Å, C_Q in MHz in the perfect film in r²SCAN, the same here in r²SCAN, LAK and HSE06, and η here in r²SCAN", "rows": ["O 110 (In2Ga) 2.31 3.97 5.48 5.05 5.75 0.32", "O 157 (In3Ga, was In2Ga) 2.48 4.53 3.33 3.14 3.45 0.47", "Zn 62 (4 O) 2.49 10.2 37.1 37.7 37.0 0.17", "In 22 (5 O, was 6 O) 2.78 290 285 282 298 0.92", "In 11 (5 O, was 6 O) 2.81 190 231 229 241 0.41", "O 87 (InGa2) 2.84 3.96 5.02 4.77 5.18 0.43", "O 108 (Ga2Zn, was Ga2) 2.88 -4.61 -2.77 -2.57 -2.89 0.49", "O 104 (InGaZn) 2.88 -5.21 -5.22 -4.90 -5.48 0.70", "In 21 (5 O, was 6 O) 2.97 173 186 184 194 0.67", "O 106 (In3) 3.01 4.37 5.24 4.84 5.50 0.20", "O 113 (InGaZn) 3.05 5.43 4.61 4.26 4.81 0.51", "O 85 (InGa2) 3.08 5.53 5.55 5.09 5.84 0.79", "O 76 (Ga2Zn) 3.08 4.99 5.01 4.72 5.19 0.56", "O 77 (In3Zn, was In2Zn) 3.17 3.71 2.75 2.55 2.91 0.84", "O 111 (InGaZn) 3.23 4.44 5.20 4.91 5.37 0.24", "Zn 64 (4 O) 3.51 -21.2 -20.0 -20.3 -20.8 0.74", "O 90 (InGa3, was InGa2) 3.67 4.01 -1.66 -1.63 -1.72 0.66", "O 96 (Ga2Zn) 3.69 5.14 -5.12 -4.85 -5.32 0.94", "O 154 (InGaZn2) 3.72 -1.38 -1.15 -1.07 -1.19 0.41", "Ga 59 (4 O) 3.83 24.6 -22.6 -22.7 -23.5 0.72", "In 16 (6 O, was 5 O) 3.92 264 -199 -197 -210 0.63", "O 139 (In2Ga) 3.99 -3.16 -2.45 -2.32 -2.57 0.62"]}, "run_times": ["r²SCAN ground state, with core levels and field gradients, in VASP, 2 runs (174 atoms): 748 to 1,009 s each on 16 vCPUs (AMD EPYC).", "LAK ground state, with core levels and field gradients, in VASP (174 atoms): 868 s on 16 vCPUs (Intel Xeon).", "HSE06 ground state, with core levels and field gradients, in VASP (174 atoms): 1,935 s on 16 vCPUs (AMD EPYC)."]}